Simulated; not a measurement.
{"what": "The least recoil energy that knocks O off a surface, as in sputtering and in the ion step of plasma atomic layer etching", "surface": "bare amorphous HfO₂", "kick": "It's given to the O atom, along the outward normal.", "series": "Other records change the material, its ending, the modifier, its coverage, the kicked atoms or the angle.", "method": "Born–Oppenheimer molecular dynamics in plane-wave PAW DFT, with r²SCAN in VASP, a cutoff of 400 eV and no dipole correction. It has Γ alone, Gaussian smearing of 0.08 eV, whose free energy it follows, and the PAW files H, Hf_pv and O.", "search": "The kicked atoms are given one common velocity, and the rest start still, at 0 K. Velocity Verlet moves them on VASP's forces, with no thermostat and a time step that keeps each move under about 0.1 Å. As bonds stretch, the electrons are solved again from spin-polarised starts, and a lower state is taken. A trial near the threshold then goes back to about where that state became the lower. The energy that it still gains is added to the outward motion of the kicked atoms and their ligands. A trial ends once the leading atom has turned back, or has come clear, with whatever it carries, by 2.5 Å more than the covalent radii's sum and at least 4 Å, or by 0.8 Å less once it's over the whole slab and pulled by under 0.2 eV/Å. One that does neither in 1.6 ps or 700 steps, or that nears the slab's next image, counts as not leaving. One that is clear counts as leaving if it has energy to spare. That is its kinetic energy along the normal, less the binding that remains and the numerical drift of the total energy, of which a hot molecule, or one with atoms that weren't kicked, is charged only its rise's share. The binding comes from the slab and the fragment calculated apart, each neutral and as it stands. Kicks are tried until one that takes it off and one that doesn't lie within 6%. That assumes that a stronger kick never does less, which can fail where the atom runs into others or can take them with it. Where that seemed likely, a weaker kick was tried too.", "limits": "This is one site and one direction, and counts only the first flight. What leaves is taken to be neutral, and the electrons stay in their lowest state that was found. Their total spin is free to change, which a real flight may be too quick for, and would then cost more. There are no vibrations, which would spread the threshold, and no spin–orbit coupling, which would lower it for a heavy open-shell atom. It isn't the ion energy at which sputtering begins, since an ion passes on only part of its energy, and that has to be turned outwards.", "check_against_measurements": "Three thresholds in r²SCAN were checked against electron-beam damage. A threshold's largest part is the energy to free an atom, which was checked by 24 elements' cohesive energies, without zero-point or spin–orbit terms. In r²SCAN those are a mean of 0.36 eV (6%) off, and the differences between elements 0.51 eV (25%), of which 94% have the right sign. The three thresholds meet the marks that were set beforehand, and those differences miss theirs, of 20%. Neither check has a surface of this sort, so it's unchecked.", "slab": "Hf₂₈H₆O₅₉, over 119 Å². The slab was cut from a glass that the learned potential PET-MAD-S 1.6 quenched from the melt, and that r²SCAN+rVV10 relaxed to zero stress. Its lower part is held, and carries three split water molecules. That potential placed the water, and annealed the slab, and r²SCAN+rVV10 then chose among several forms. This is one patch of 1.2 nm² of one glass, whose sites differ from each other and from other patches'. Its lattice is r²SCAN+rVV10's, from our DFT code. Its free atoms were relaxed in r²SCAN in VASP, to a largest force of 0.04 eV/Å.", "threshold_in_r²SCAN": {"eV": 10.8, "between_eV": [10.55, 11.13], "found": "as the middle of those two kicks, to within 2.7%", "the_O_leaves_just_above_it_as": "O", "ratio_to_the_frozen_removal_energy": 1.12, "note": "After a kick of 10.55 eV, O turns back, with any bonds to the slab stretched far or broken. It then still has 0.6 eV of sideways motion, and wasn't followed further, so it might bounce off, and a kick under this threshold remove it in the end."}, "the_kicked_atoms": {"about": "In r²SCAN, before the kick. Bonds are judged by distance, up to 1.25 times the covalent radii's sum, but none is counted between a compound's cations, and only one for an H on a non-metal. Bader's charges scatter by about 0.1 e between like atoms.", "kicked_mass_Da": 16.0, "depth_of_the_O_under_the_highest_atom_Å": 1.21, "bonds_to_the_rest_Å": {"O–Hf": [2.01, 2.11, 2.45]}, "Bader_charges_e": {"the_kicked_O": -1.28, "mean_of_the_atoms_that_hold_it": {"Hf": 2.6}}, "the_slab's_gap_on_these_k_points_eV": 4.3}, "frozen_removal_energy": {"about": "The energy to take the kicked atoms far away with every atom frozen, theirs and the slab's, as single points on the r²SCAN structure. The slab and the free atoms are each neutral, and each the lowest that a few starting spins led to. The other methods start from r²SCAN's electronic states, and only rVV10 has long-range dispersion. Nothing relaxes, so it's more than a desorption energy.", "eV": {"r²SCAN": 9.66, "r²SCAN+rVV10": 9.73, "PBEsol": 9.94, "RPBE": 9.01, "HSE06": 9.32}, "the_methods": "agree that it costs energy", "spread_eV": 0.93, "spread_%_of_r²SCAN's": 9.7, "moments_in_r²SCAN_μB": {"free O": 2, "the slab that is left": 0.0}}, "trials_in_r²SCAN": [{"kick_eV": 10.55, "outcome": "the O turned back, while still moving fast sideways", "after_fs": 121, "steps_calculated": 73, "highest_rise_Å": 3.52, "gained_by_changes_of_spin_state_eV": 0.05, "drift_of_the_total_energy_%_of_the_kick": 1.1}, {"kick_eV": 11.13, "outcome": "O leaves", "after_fs": 96, "steps_calculated": 64, "highest_rise_Å": 4.5, "kinetic_energy_along_the_normal_eV": 0.46, "binding_that_remains_eV": 0.3, "spare_eV": 0.07, "gained_by_changes_of_spin_state_eV": 0.08, "drift_of_the_total_energy_%_of_the_kick": 0.9}, {"kick_eV": 13.82, "outcome": "O leaves", "after_fs": 51, "steps_calculated": 49, "highest_rise_Å": 4.28, "kinetic_energy_along_the_normal_eV": 3.7, "binding_that_remains_eV": 0.24, "spare_eV": 3.38, "gained_by_changes_of_spin_state_eV": 0.08, "drift_of_the_total_energy_%_of_the_kick": 0.6}], "the_slowest_flight_that_left": {"about": "In r²SCAN, after the kick of 11.13 eV. The rise, the kinetic energy and the pull are along the normal, for the centre of mass of the kicked atoms with any ligands that hung on them, less any that have broken away. Their moment is that within the PAW spheres, which hold only part of it.", "columns": ["fs", "rise_Å", "kinetic_energy_eV", "the_cell's_potential_energy_eV", "pull_back_eV_per_Å", "moment_μB"], "rows": [[4.74, 0.54, 9.71, 1.44, 4.74, 0.0], [10.08, 1.07, 6.74, 4.32, 6.0, 0.0], [15.48, 1.5, 4.24, 6.58, 5.3, 0.0], [23.62, 2.01, 2.47, 8.04, 2.59, 0.77], [34.92, 2.57, 1.69, 8.65, 1.27, 1.18], [45.81, 3.02, 1.2, 8.97, 0.92, 1.25], [59.83, 3.51, 0.84, 9.23, 0.59, 1.3], [77.35, 4.02, 0.6, 9.54, 0.37, 1.33]], "hardest_pull_eV_per_Å": 6.0, "at_a_rise_of_Å": 1.07, "as_O_comes_clear": {"angle_from_the_normal_deg": 50, "kinetic_energy_of_its_sideways_motion_eV": 0.67, "kinetic_energy_of_the_slab_eV": 0.37, "largest_move_of_an_atom_of_the_slab_Å": 0.33}}, "least_energy_of_a_particle_that_could_give_the_kick": {"about": "By the kinematics of one elastic head-on collision, from the r²SCAN threshold. They hold only for one direct hit from behind the atom, as by an electron that has crossed a thin foil, and aren't thresholds for a plasma's ions.", "an_ion_eV": {"He": 16.9, "Ne": 11.0, "Ar": 13.3, "Kr": 20.1, "Xe": 28.0}, "an_electron_keV": 73.7}, "tests_of_the_method": {"The frozen removal energy in r²SCAN on a shifted 2×2 mesh": {"eV": 9.68, "difference_eV": 0.02, "difference_%": 0.2}}, "structure": {"about": "In Å, with atoms counted from 0.", "cell": [[11.045, 0.0, 0.0], [-0.301, 10.819, 0.0], [0.0, 0.0, 25.1]], "symbols": ["O", "O", "O", "Hf", "Hf", "O", "O", "O", "Hf", "O", "Hf", "Hf", "O", "O", "O", "O", "O", "Hf", "O", "Hf", "Hf", "O", "O", "Hf", "O", "O", "O", "O", "O", "Hf", "O", "O", "Hf", "O", "Hf", "Hf", "O", "Hf", "O", "O", "O", "O", "O", "O", "O", "O", "Hf", "Hf", "Hf", "O", "O", "Hf", "O", "O", "Hf", "O", "O", "O", "O", "Hf", "O", "Hf", "O", "Hf", "O", "O", "O", "O", "Hf", "O", "Hf", "O", "Hf", "Hf", "O", "O", "O", "O", "Hf", "O", "O", "O", "O", "Hf", "O", "H", "H", "O", "H", "H", "O", "H", "H"], "positions": [[4.261, 1.958, 4.916], [9.528, 8.735, 4.066], [10.165, 4.413, 4.75], [1.026, 4.792, 4.981], [-0.088, 9.996, 4.558], [4.146, 7.474, 2.655], [6.901, 8.256, 4.61], [1.971, 3.436, 3.627], [3.057, 7.979, 4.209], [5.046, 4.194, 6.951], [2.333, 1.742, 4.914], [5.618, 2.347, 6.356], [9.872, 0.572, 5.287], [7.57, 2.533, 5.751], [1.544, 9.102, 3.87], [0.983, 5.385, 6.872], [2.018, 6.307, 4.3], [8.725, 8.243, 5.782], [9.403, 6.454, 6.39], [8.717, 4.309, 6.109], [5.617, 9.168, 6.042], [10.53, 9.066, 6.431], [4.153, 6.135, 8.337], [3.988, 3.956, 8.719], [4.279, 2.08, 8.061], [5.564, 0.263, 6.567], [1.72, 0.124, 5.932], [3.958, 7.954, 6.117], [6.887, 7.56, 6.973], [8.797, 1.012, 6.78], [7.66, 9.826, 6.836], [9.74, 2.813, 7.216], [-0.152, 6.857, 7.828], [7.726, 4.499, 7.956], [0.732, 10.249, 7.7], [0.517, 3.438, 7.92], [1.548, 3.061, 6.13], [6.206, 5.764, 7.69], [1.466, 8.172, 7.661], [9.428, 8.085, 8.851], [9.953, 0.189, 8.285], [10.309, 5.052, 8.597], [6.846, 1.814, 8.203], [5.725, 4.431, 9.626], [5.192, 9.052, 8.168], [2.834, 10.185, 8.486], [5.104, 0.276, 8.621], [3.387, 7.977, 8.179], [7.377, 8.719, 8.748], [0.986, 1.496, 8.378], [3.762, 2.984, 10.555], [7.399, 3.091, 9.653], [-0.08, 3.122, 10.171], [0.493, 6.809, 9.892], [5.033, 4.179, 11.792], [6.765, 6.893, 9.406], [0.487, 9.919, 9.775], [4.431, 0.322, 10.496], [6.651, 10.425, 9.583], [10.745, 1.034, 10.022], [8.349, 4.686, 10.694], [10.314, 5.108, 10.573], [8.743, 1.648, 10.399], [2.342, 10.195, 10.899], [2.014, 4.15, 9.164], [6.264, 2.487, 11.195], [7.927, 8.66, 10.936], [3.036, 8.138, 10.255], [10.242, 8.567, 10.798], [6.238, 5.709, 12.332], [7.541, 6.518, 11.193], [4.489, 2.846, 13.132], [7.645, 10.766, 11.262], [4.928, 1.073, 12.316], [1.539, 1.284, 11.114], [9.677, 10.437, 11.431], [6.64, 0.141, 12.674], [0.854, 4.959, 11.808], [1.889, 3.319, 11.031], [9.548, 6.765, 11.59], [3.351, 5.323, 11.563], [3.11, 10.625, 12.652], [0.979, 8.434, 11.927], [1.96, 6.804, 11.282], [6.962, 5.309, 5.578], [6.879, 6.044, 4.958], [6.892, 8.544, 3.691], [1.034, 0.885, 3.479], [0.503, 1.544, 3.021], [2.618, 3.776, 3.006], [4.565, 9.685, 4.312], [4.377, 10.627, 4.22], [3.936, 6.808, 2.0]], "held_atoms": [0, 1, 2, 3, 4, 5, 6, 7, 8, 9, 10, 11, 12, 13, 14, 15, 16, 17, 18, 19, 20, 21, 24, 25, 26, 27, 28, 29, 30, 31, 32, 33, 34, 35, 36, 37, 38, 42, 44, 47, 84, 85, 86, 87, 88, 89, 90, 91, 92], "kicked_atoms": [82], "direction_of_the_kick": [0, 0, 1], "moves_of_over_0.2_Å_by_the_end_of_the_trial_at_11.13_eV": {"O 53": [-0.06, 0.08, 0.19], "O 67": [-0.16, 0.04, 0.21], "O 82": [0.84, -2.08, 4.5], "Hf 83": [0.04, -0.08, 0.32]}}, "run_times": ["r²SCAN relaxation in VASP (93 atoms): 568 s on 16 vCPUs (AMD EPYC).", "single point in VASP (r²SCAN), 6 runs (92 to 93 atoms): 109 to 1,229 s each on 16 vCPUs (AMD EPYC, Intel Xeon).", "single points of a free atom or molecule in VASP, in several spin states (r²SCAN) (1 atoms): 37 s on 16 vCPUs (AMD EPYC).", "a leg of a r²SCAN trajectory in VASP, 9 runs (93 atoms): 2,773 to 6,943 s each on 16 vCPUs (AMD EPYC, Intel Xeon).", "single points in VASP (r²SCAN, r²SCAN+rVV10, PBEsol, RPBE), 2 runs (92 to 93 atoms): 222 to 248 s each on 16 vCPUs (AMD EPYC).", "single points of a free atom or molecule in VASP, in several spin states (r²SCAN, r²SCAN+rVV10, PBEsol, RPBE) (1 atoms): 45 s on 16 vCPUs (AMD EPYC).", "r²SCAN single point in VASP, with Bader's charges by critic2 (93 atoms): 232 s on 16 vCPUs (AMD EPYC).", "single points in VASP (r²SCAN, HSE06), 2 runs (92 to 93 atoms): 873 to 943 s each on 16 vCPUs (AMD EPYC, Intel Xeon).", "single points of a free atom or molecule in VASP, in several spin states (r²SCAN, HSE06) (1 atoms): 55 s on 16 vCPUs (AMD EPYC)."]}